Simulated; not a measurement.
{"formula": "ScRhPtSn", "space_group": "F-43m", "property": "plasma frequency and Fermi velocity", "method": {"name": "r²SCAN", "program": "The DFT code and BoltzTraP2 26.3.1", "known_error": "In our tests on 28 metals, its plasma frequencies missed the measured ones by 13% in the median and were mostly too high, most of all in the magnets Fe and FeSn, at 1.7 and 2.6 times the measured."}, "notes": ["BoltzTraP2 interpolated the bands from 104 irreducible k-points. The sums over the Fermi surface are at 300 K, without spin–orbit coupling. The plasma frequency is Drude's, unscreened. All electrons are taken to have one mean free path λ, which isn't calculated. Correlations that make electrons heavier are left out."], "structure": {"cell": {"a": 6.485}, "sites": [["Sc", "4a", 0, 0, 0], ["Rh", "4c", 0.25, 0.25, 0.25], ["Pt", "4d", 0.75, 0.75, 0.75], ["Sn", "4b", 0.5, 0.5, 0.5]], "relaxed_in": "r²SCAN", "starting_structure": "a calculated one from the Alexandria database"}, "values": {"plasma_frequency_eV": 5.31, "rms_fermi_velocity_1e5_m_per_s": 5.77, "resistivity_times_mean_free_path_1e-16_ohm_m2": 10.4}, "ground_state": {"method": "r²SCAN", "program": "dft", "energy_above_hull_meV_per_atom": 83, "magnetic_order": "none"}, "notes_on_the_results": {"notes": ["On their own k-mesh, these sums have 0.55 states per eV and atom at the Fermi level."]}, "run_times": {"this_property": ["r²SCAN single point with band energies, 3 runs (4 atoms, 9×9×9 k-mesh): from 5 s (bands at 47 k-points) to 26 s (bands at 320 k-points) on 4 vCPUs (Intel Xeon), summing to 42 s.", "BoltzTraP2, band interpolation and Boltzmann transport, 2 runs (4 atoms, 4 bands): 8 s (47 irreducible k-points) and 8 s (104 irreducible k-points) on 4 vCPUs (AMD EPYC).", "Together these used 3.9 vCPU-minutes."]}}